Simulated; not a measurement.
{"formula": "PdPt7", "space_group": "Fm-3m", "property": "relaxed structure and formation energy", "method": {"name": "r²SCAN", "program": "dft", "known_error": "On alloys and other crystals with few anions or none in our tests, it missed measured formation enthalpies by 0.05 eV per atom and volumes by 1.5% on average. Its competing phases and elements may have used any of our builds. Put on one zero, their energies agreed within 0.13 meV per atom in nine of ten, but about one magnetic run in fifty ended in another state."}, "notes": ["A learned potential took the relaxation's first steps, and DFT finished it. No distortion of lower symmetry was looked for, except any that an order of spins or orbitals brings, so the crystal may be unstable against one.", "The values with spin–orbit coupling rest on a further run, with no atom moved and the spins started along c. All the others leave it out.", "The hull is built from a list of measured and predicted phases of these elements, in the same method. Most of those were relaxed by a learned potential and then loosely by DFT, which in a few left the potential's cell as it was.", "In our tests the cohesive energies of 22 transition metals missed by 0.4 eV per atom on average, and a compound carries its elements' errors in proportion.", "The states at the Fermi level are averaged over about 0.1 eV.", "A label such as Pt1 counts that element's sites, in the structure's order.", "The formation energy is relative to fcc Pd (ferromagnetic in r²SCAN, unlike the real metal; the moments lower that metal by about 10 meV per Pd atom) and fcc Pt.", "Our list of phases has no other structure of this formula, so none was compared."], "caution": "Some of these results are doubtful; see the notes after them.", "values": {"formation_energy_eV_per_atom": -0.018, "energy_above_hull_meV_per_atom": 0, "cohesive_energy_eV_per_atom": 5.5, "band_gap_eV": 0.0, "states_at_fermi_level_per_eV_per_atom": 1.89, "unenhanced_sommerfeld_coefficient_mJ_per_K2_per_mol_of_atoms": 4.46, "density_g_per_cm3": 20.08, "volume_Å3_per_atom": 15.21, "magnetic_order": "ferromagnetic", "kind_of_order_is_decided_in_this_method": false, "net_moment_μB_per_formula_unit": 1.59, "formation_energy_with_spin_orbit_eV_per_atom": -0.024, "band_gap_with_spin_orbit_eV": 0.0, "states_at_fermi_level_with_spin_orbit_per_eV_per_atom": 1.73, "dimensions_of_bonding": 3, "is_polar": false, "nearest_neighbours_Å": {"Pd–Pt": 2.78, "Pt–Pt": 2.78}, "neighbours": {"Pd": "12 Pt at 2.78 Å [cuboctahedron]", "Pt1": "12 Pt at 2.78 Å [cuboctahedron]", "Pt2": "2 Pd at 2.78 Å and 10 Pt at 2.78 Å [cuboctahedron]"}, "lowest_mixture_of_other_formulas": [{"formula": "PdPt3", "space_group": "Cmmm", "share_of_atoms": 0.5, "formation_energy_eV_per_atom": -0.03, "structure_is_from": "Alexandria"}, {"formula": "Pt", "share_of_atoms": 0.5}], "energy_above_that_mixture_meV_per_atom": -3}, "structure": {"cell": {"a": 7.867}, "sites": [["Pd", "4a", 0, 0, 0], ["Pt", "4b", 0.5, 0.5, 0.5], ["Pt", "24d", 0, 0.25, 0.25]], "relaxed_in": "r²SCAN", "before_relaxation": {"source": "a calculated one from the Open Quantum Materials Database", "space_group": "Fm-3m", "cell": {"a": 7.935}, "sites": [["Pd", "4a", 0, 0, 0], ["Pt", "4b", 0.5, 0.5, 0.5], ["Pt", "24d", 0, 0.25, 0.25]]}}, "notes_on_the_results": {"notes": ["The relaxed crystal is itself among the listed phases, one from OQMD.", "The magnetic order is undecided, since the lowest states are too close to rank with confidence. DFT often gives a metal weak moments that the real one lacks, so this one's may not be real.", "Spin–orbit coupling's change in the states at the Fermi level is so large that it may come from a sharp peak in the density of states, and is then unreliable."]}, "run_times": {"relaxation_and_ground_state": ["The learned potential PET-MAD, first guess at the structure, which DFT may not use (8 atoms): 13 s on 4 vCPUs (Intel Xeon).", "r²SCAN single point, 22 runs (8 atoms): from 6 s (7×7×7 k-mesh, light settings) to 27 s (7×7×7 k-mesh, spin-polarised, light settings) on 4 vCPUs (AMD EPYC), summing to 4.8 min.", "r²SCAN single point, 6 runs (spin-polarised): from 10 s (8 atoms, 7×7×7 k-mesh, light settings) to 63 s (16 atoms, 216 k-points, light settings) on 16 vCPUs (AMD EPYC), summing to 2.6 min.", "r²SCAN relaxation, 2 runs (8 atoms, 7×7×7 k-mesh, spin-polarised, 5 steps): 16 to 19 s each on 4 vCPUs (AMD EPYC).", "r²SCAN single point with band energies (8 atoms, 7×7×7 k-mesh, bands at 72 k-points): 12 s on 4 vCPUs (AMD EPYC).", "r²SCAN single point with density of states (8 atoms, 6×6×6 k-mesh, 12×12×12 k-mesh for the density of states): 11 s on 4 vCPUs (AMD EPYC).", "r²SCAN+SOC single point with density of states (8 atoms, 6×6×6 k-mesh, 12×12×12 k-mesh for the density of states): 12 s on 16 vCPUs (AMD EPYC).", "Together these used 68 vCPU-minutes."]}}